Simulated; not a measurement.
{"step": "SiHCl3* → SiHCl2* + Cl*", "covered_by": "I*, 7 in the cell, or 5.6 a nm²", "face": "tetragonal MoSi₂(112)", "about": "Part of a network of reactions for the thermal atomic layer deposition of MoSi2 on itself. The slab was cut from the crystal at rev-vdW-DF2's lattice (a = 3.215, c = 7.867 Å), and is 8.3 Å thick, with its lowest 57% of atoms held and Si outermost. In rev-vdW-DF2 it had the lowest surface energy of 19 endings of 9 low-index faces that aren't polar, each in its smallest cell, at chemical potentials midway between those of the film's equilibria with its two neighbouring solids. In rev-vdW-DF2's tests of this slab with Cl, CO and an adatom, a finer k-mesh than the energies' moved an energy of adsorption by up to 0.02 eV (1.8%), a wider cell (where the site was the same) by 0.03 eV (2.3%), and more held layers by 0.09 eV (7.4%), where the percentages are of those energies' mean size. Its outer atoms shift off their symmetric places, in patterns that lie within 0.02 eV a cell of one another. The film is taken to be this form of the crystal, though it may grow in another, or be amorphous.", "method": "Plane-wave PAW DFT in our DFT code. rev-vdW-DF2 made the structures and vibrations, from starts that learned potentials proposed, and r²SCAN+rVV10, optB88-vdW and RPBE are single points on those structures. optB88-vdW is close kin to rev-vdW-DF2, so their agreement shows little. RPBE has no dispersion, so it binds large fragments too weakly, to the slab and to each other. A star marks what is adsorbed. Energies are electronic, with no zero-point energy unless they say so. PET-MAD ran with D3 dispersion. The slab is Mo24Si60, with its lowest 48 atoms held, in a cell of 1.24 nm² by 27.5 Å, with a dipole correction. Its k-mesh is 2×2 shifted for structures and 3×3 for energies, which are extrapolated from a Gaussian smearing of 0.2 eV. Each energy had a search for lower electronic states. rev-vdW-DF2's also tested for a magnet, and the other methods have spin only where it found one. In a bond or a structure the slab's atoms are marked (s) and the layer's (l), and z is from the slab's highest atom under the layer alone. Atoms count as bonded within 1.22 times the sum of their covalent radii plus 0.1 Å, and hollows of different stacking aren't told apart. Wavenumbers are with the slab held still, so by the reduced mass the stretch of a bond to one of its atoms is too low, by up to about half where that atom is much the lighter. The layer is held still too, so the stretch of a heavy atom's bond to one of its light atoms can be several times too low. The layer's copies are spectators, and whatever the equation names is added to them. Every structure has that same count, which stay whole on the slab but are arranged anew, and its energy is taken against the layer alone, as its own search arranged it, which needn't be the lowest way. What is added can squeeze the spectators into the rest of a small cell, which can cost more than on a wide face at this coverage. Only a metal atom that is added, bare or in a complex, may bond to spectators, and not if one of its ligands is their like. Any other bond to one counts as another species, and so as another step. Whether such a layer would form, or last at a process's temperature, isn't tested here. Each reactant and product is at its lowest found, in a cell of its own with the whole layer. But SiHCl3* was sought by landing the free molecule, so a lower form may lie behind a barrier. A path may pass through such a form, and the values still count from the given one.", "the_layer_alone_in_rev-vdW-DF2": {"copies_by_their_bonds": {"I to 1 Si": 6, "I to 1 Mo and 2 Si": 1}, "it_rebuilds_the_face": "It moves atoms of the slab by up to about 1.0 Å."}, "search": "The learned potential PET-MAD began 18 scans and 40 guesses with the bonds half made, tried tops in 112 further arrangements of the spectators, and refined the lowest. DFT tried 1 of its lowest paths, and a lower one may exist. Moves between sites, of the spectators too, are taken to be faster than the step.", "known_errors": ["Against 15 barriers of small molecules on Ru, Rh, Ir and NiAl, derived from measurements (three are those of functionals that match molecular beams, one of them RPBE), the mean absolute error was 0.41 eV (46% of the mean size) in rev-vdW-DF2, 0.50 (55%) in r²SCAN+rVV10, 0.35 (39%) in optB88-vdW and 0.16 (18%) in RPBE. On average rev-vdW-DF2 put the 7 from the gas 0.56 eV (77%) too low, the 5 splittings on the surface 0.29 eV (31%) too low and the 3 recombinations 0.28 eV (22%) too high. In rev-vdW-DF2, 29 differences between them of over 0.2 eV (0.87 on average) were 58% off, and 86% had the right sign. So rev-vdW-DF2 missed our pass mark (0.2 eV and 25%, with differences under 50% off and 85% right in sign). RPBE met it. Trends between faces are barely tested. No measured case had a halogen, a precursor or a large ligand, or was on Mo or a silicide.", "That check is of clean faces. Among spectators only two values were checked, water's binding among O on Ru and CO's barrier to burning among O on Rh (with 0.44 of a layer, against the measured 0.5), and the mean absolute error was 0.18 eV (20% of the mean size) in rev-vdW-DF2, 0.33 (37%) in r²SCAN+rVV10, 0.18 (21%) in optB88-vdW and 0.27 (30%) in RPBE. These are too few for a pass.", "A lower arrangement may exist. A fragment that is no step's reactant has seldom had such a start.", "Of 161 random states and tops on covered faces, a search twice as long from another seed found one lower by over 0.1 eV for 29 (18%), by 1.12 eV at most, and only a higher one for 25. It found one for 1 of the 2 that had none.", "In 14 random cases with no spin in the narrower cells, VASP's r²SCAN+rVV10 gave the saddles' heights over their two ends within 0.008 eV of this program's on average (1.0% of their mean size), and 0.04 eV at worst."], "outcome": "The top is a saddle that was converged on DFT's forces, with a negative curvature along its mode. DFT relaxations from its two sides gave the structures before and after it. Those could stop at 0.05 eV/Å, so either may be a shelf and no true minimum.", "top_above_the_reactants_eV": {"covered": {"rev-vdW-DF2": 1.75, "r²SCAN+rVV10": 2.08, "optB88-vdW": 1.72, "RPBE": 2.84, "range": "1.12 eV, 53% of their mean size (0.36 eV without RPBE)"}, "clean": {"rev-vdW-DF2": 0.56, "r²SCAN+rVV10": 0.69, "optB88-vdW": 0.65, "RPBE": 0.81}}, "top_above_the_free_molecule_eV": {"covered": {"rev-vdW-DF2": 1.38, "r²SCAN+rVV10": 1.55, "optB88-vdW": 1.27, "RPBE": 3.11, "range": "1.84 eV, 101% of their mean size (0.28 eV without RPBE)", "signs": "agree"}, "clean": {"rev-vdW-DF2": 0.17, "r²SCAN+rVV10": 0.28, "optB88-vdW": 0.15, "RPBE": 1.04}}, "top_above_the_products_eV": {"covered": {"rev-vdW-DF2": 1.24, "r²SCAN+rVV10": 1.52, "optB88-vdW": 1.16, "RPBE": 0.77, "range": "0.75 eV, 64% of their mean size (0.36 eV without RPBE)"}, "clean": {"rev-vdW-DF2": 1.86, "r²SCAN+rVV10": 2.09, "optB88-vdW": 1.94, "RPBE": 2.06}}, "reaction_energy_eV": {"covered": {"rev-vdW-DF2": 0.51, "r²SCAN+rVV10": 0.56, "optB88-vdW": 0.55, "RPBE": 2.06, "range": "1.55 eV, 168% of their mean size (0.05 eV without RPBE)", "signs": "agree"}, "clean": {"rev-vdW-DF2": -1.3, "r²SCAN+rVV10": -1.4, "optB88-vdW": -1.29, "RPBE": -1.25}}, "rise_of_the_top_from_the_clean_face_eV": {"rev-vdW-DF2": 1.21, "r²SCAN+rVV10": 1.27, "optB88-vdW": 1.12, "RPBE": 2.07, "range": "0.95 eV, 67% of their mean size (0.15 eV without RPBE)", "signs": "agree"}, "rates": {"about": "By transition-state theory, at kT/h over the highest in free energy of the top and the two sides, with no tunnelling, diffusion or count of equivalent paths. Where two fragments meet, a constant is per site, and is to be multiplied by both coverages. The adsorbate's atoms vibrate harmonically on a rigid slab, with imaginary modes and those under 50 cm⁻¹ raised to that, which understates the entropy of what is loosely bound. They leave out the layer's own vibrations and the entropy of its arrangements.", "°C": [200, 300, 400], "forward": {"rev-vdW-DF2_zero_point_change_to_the_top_eV": -0.04, "rev-vdW-DF2_prefactor_over_the_top_at_300_°C_per_s": "4.1e+11", "log10_rate_constant_per_s": {"rev-vdW-DF2": [-6.6, -3.4, -1.1], "r²SCAN+rVV10": [-10.1, -6.3, -3.6], "optB88-vdW": [-6.3, -3.2, -0.9], "RPBE": [-18.2, -13.0, -9.3], "range": [11.9, 9.8, 8.4], "range_without_RPBE": [3.8, 3.1, 2.7]}}, "backward": {"rev-vdW-DF2_zero_point_change_to_the_top_eV": -0.03, "rev-vdW-DF2_prefactor_over_the_top_at_300_°C_per_s": "7.0e+12", "log10_rate_constant_per_s": {"rev-vdW-DF2": [-0.1, 2.2, 3.8], "r²SCAN+rVV10": [-3.0, -0.2, 1.7], "optB88-vdW": [0.7, 2.9, 4.4], "RPBE": [4.9, 6.3, 7.3], "range": [7.9, 6.5, 5.6], "range_without_RPBE": [3.7, 3.1, 2.7]}}, "from_the_gas": {"about": "Of an ideal gas that is trapped at every collision, and then either leaves or takes this step, on 15 sites a nm². It assumes a free way to where the path begins, which may be a ready hole in the layer, so the real chance may be orders of magnitude lower.", "collisions_per_site_and_s_at_10_Pa": [6900.0, 6300.0, 5800.0], "log10_chance_per_collision_if_the_way_in_is_free": {"rev-vdW-DF2": [-19.2, -16.5, -14.5], "r²SCAN+rVV10": [-21.1, -18.0, -15.9], "optB88-vdW": [-18.1, -15.5, -13.7], "RPBE": [-37.7, -31.7, -27.5], "range": [19.6, 16.2, 13.8], "range_without_RPBE": [3.0, 2.5, 2.2]}}}, "in_rev-vdW-DF2": {"apart": {"SiHCl3*": "it lies clear of the slab", "Cl*": "Cl to 1 Si", "SiHCl2*": "Si to 1 Si"}, "along_the_path": {"before": {"eV_against_the_top_on_the_structures_mesh": -1.38, "parting_Si2–Cl5_Å": 2.05, "bonded": "it lies clear of the slab"}, "top": {"eV_against_the_top_on_the_structures_mesh": 0.0, "parting_Si2–Cl5_Å": 2.45, "bonded": "Si to 1 Si; Cl to 1 Si"}, "after": {"eV_against_the_top_on_the_structures_mesh": -0.28, "parting_Si2–Cl5_Å": 3.3, "bonded": "Si to 1 Si; Cl to 1 Si"}}, "at_the_top": {"bonds_to_the_slab_Å": {"Si2–Si(s)": [2.64], "Cl5–Si(s)": [2.48]}, "own_bonds_Å": {"Cl1–Si2": 2.09, "Si2–H3": 1.5, "Si2–Cl4": 2.13, "Si2–Cl5": 2.45}, "bader_charge_e": -0.49, "bader_charges_e": {"Cl1": -0.73, "Si2": 2.18, "H3": -0.6, "Cl4": -0.71, "Cl5": -0.63}, "work_function_eV": {"the_layer_alone": 5.22, "with_it": 5.53}, "wavenumbers_cm-1": "110i 52 55 74 97 127 170 182 205 242 422 482 657 811 2027", "to_the_nearest_spectators_Å": ["H3–I(l) 2.99", "Cl1–I(l) 3.31", "Si2–I(l) 3.38"], "structure_Å": "Cl1 0.00 0.00 3.76; Si2 1.57 -0.75 2.61; H3 2.61 0.35 2.61; Cl4 2.55 -1.95 4.07; Cl5 0.49 -2.81 1.87; Si(s) 1.11 -0.20 0.07; Si(s) 0.70 -2.53 -0.58; I(l) 3.95 2.99 2.23; I(l) -1.75 -0.17 0.96; I(l) 4.27 -2.26 1.25"}}, "notes": ["The two faces' tops are bound in unlike ways, so their difference includes a change of path.", "In RPBE the reactant lies above the free molecule at this structure, so barriers and rates from that state mean little there."], "doubts": ["Some of these results are doubtful; see the notes after them."], "notes_on_the_results": {"doubts": ["SiHCl3*, with the layer, moves an atom of the slab by about 1.39 Å, so it doesn't simply lie on the face as that was cut.", "Cl*, with the layer, moves an atom of the slab by about 0.87 Å, so it doesn't simply lie on the face as that was cut.", "SiHCl2*, with the layer, moves an atom of the slab by about 0.83 Å, so it doesn't simply lie on the face as that was cut.", "In rev-vdW-DF2 1 of 5 starts of SiHCl2* on the clean face didn't stay as they were. The lowest of those became SiHCl* + Cl*, 0.03 eV below the given state, which may be short-lived.", "The top, with the layer, moves an atom of the slab by about 0.97 Å, so it doesn't simply lie on the face as that was cut."]}, "run_times": ["a search for a fragment's layers with the learned potential PET-MAD (102 atoms): 2,400 s on 16 vCPUs (AMD EPYC).", "anneals by molecular dynamics, and relaxations with a learned potential, and not DFT (91 atoms): 99 s on one shared H100.", "relaxations with a learned potential, and not DFT (91 atoms): 2 s on one shared H100.", "rev-vdW-DF2 relaxation of a slab in our DFT code, 5 runs (91 atoms): 82 to 114 s each on 16 vCPUs (AMD EPYC).", "rev-vdW-DF2 single point on a slab in our DFT code, with a search for lower electronic states, 4 runs (91 to 96 atoms): 32 to 467 s each on 16 vCPUs (AMD EPYC, Intel Xeon).", "a search for a fragment's poses with the learned potential PET-MAD (89 atoms): 430 s on 16 vCPUs (AMD EPYC).", "a search for a step's saddles with the learned potential PET-MAD, 2 runs (89 to 96 atoms): 1,259 to 1,557 s each on 16 vCPUs (AMD EPYC, Intel Xeon).", "a search for a fragment's poses among spectators with the learned potential PET-MAD (96 atoms): 626 s on 16 vCPUs (AMD EPYC).", "rev-vdW-DF2 search for a saddle and its ends in our DFT code, with the learned potential PET-MAD choosing the steps (96 atoms): 431 s on 16 vCPUs (AMD EPYC).", "r²SCAN+rVV10 single point on a slab in our DFT code, with a search for lower electronic states, 2 runs (91 to 96 atoms): 143 to 152 s each on 16 vCPUs (AMD EPYC).", "optB88-vdW single point on a slab in our DFT code, with a search for lower electronic states, 2 runs (91 to 96 atoms): 41 to 70 s each on 16 vCPUs (AMD EPYC).", "RPBE single point on a slab in our DFT code, with a search for lower electronic states, 2 runs (91 to 96 atoms): 41 to 124 s each on 16 vCPUs (AMD EPYC, Intel Xeon).", "rev-vdW-DF2 force constants of an adsorbate by finite differences in our DFT code (96 atoms): 788 s on 16 vCPUs (AMD EPYC)."]}